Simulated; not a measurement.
{"formula": "Hf3VPd12", "space_group": "P4/mmm", "property": "Bader charges", "method": {"name": "r²SCAN, with Bader's analysis of the density", "program": "our DFT code", "known_error": "In our tests on over 100 crystals, our DFT code's and VASP's mean charges of an element differed by 0.01 e in the median, and by about 0.3 e at most, in perchlorates, where our DFT code's match a calculation with all the electrons."}, "notes": ["Sites are numbered by element in the order of the structure's list, and are given only where an element's atoms differ by 0.05 e or more.", "A Bader charge is not an oxidation state: in a salt it's usually smaller, and in an alloy it also counts how the atoms share the space.", "Our own script averages the atoms' charges, and gives any maximum of the density on a bond between two like atoms of a non-metal or metalloid to those atoms.", "Electrons between the atoms, as in an electride, count as an atom's unless the density has a maximum there.", "The values leave out spin–orbit coupling.", "The remaining notes are on the crystal's structure and ground state.", "r²SCAN can give a metal moments that are too large, or that the real one lacks, and can choose the wrong order."], "caution": "The crystal's structure or ground state is in some doubt; see the notes after the results.", "values": {"mean_charges_e": {"Hf": 1.84, "V": 1.25, "Pd": -0.56}, "charges_of_unlike_sites_e": {"Pd1": -0.61, "Pd2": -0.44, "Pd3": -0.6, "Pd4": -0.59, "Pd5": -0.53}, "mean_basin_volumes_Å3": {"Hf": 12.4, "V": 10.7, "Pd": 16.7}}, "structure": {"cell": {"a": 3.961, "c": 15.831}, "sites": [["Hf", "1a", 0, 0, 0], ["Hf", "2g", 0, 0, 0.255], ["V", "1b", 0, 0, 0.5], ["Pd", "1c", 0.5, 0.5, 0], ["Pd", "1d", 0.5, 0.5, 0.5], ["Pd", "2h", 0.5, 0.5, 0.2511], ["Pd", "4i", 0, 0.5, 0.1258], ["Pd", "4i", 0, 0.5, 0.3775]], "relaxed_in": "r²SCAN", "starting_structure": "a calculated one from the Alexandria database"}, "ground_state": {"method": "r²SCAN", "program": "our DFT code", "energy_above_hull_meV_per_atom": 0, "magnetic_order": "ferromagnetic", "kind_of_order_is_decided_in_this_method": false}, "notes_on_the_results": {"notes": ["The remaining notes are on the crystal's structure and ground state.", "The magnetic order is undecided, since the lowest states are too close to rank with confidence.", "Spin–orbit coupling takes the ground state's density of states at the Fermi level from 0.18 to 0.23 per eV per atom."]}, "run_times": {"this_property": ["Our DFT code, r²SCAN single point with Bader charges (16 atoms, 1,152 k-points, spin-polarised): 2.5 min on 16 vCPUs (AMD EPYC)."]}}